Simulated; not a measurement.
{"material": "amorphous SiO₂/largely crystalline HfO₂ with an oxide layer of 50% Ca and 50% V", "family": "dipole layers between amorphous silica and largely crystalline hafnia", "design": {"dopant": "V", "codopant": "Ca", "share": 50}, "added_cations_1e14_per_cm2": {"Ca": 3.63, "V": 3.63}, "method": "Learned potentials made this structure. NEP89 quenched the two films, and PET-MAD relaxed them, and then, with every mass set to 25 u, melted the middle of the stack at 5000 K, held it at 3200 K for 4.5 ps, cooled it to 1400 K in 9 ps and then to 100 K, and relaxed it. r²SCAN at 500 eV (PAW, Γ point, dipole correction) then relaxed it for up to 12 steps, towards 0.12 eV/Å. Atoms tagged 0 stayed where the potentials put them, and those tagged 2 moved as one body. The undoped stacks' and crystalline oxides' values were calculated beforehand in the DFT code, with the same PAW files. A threshold shift is the vacuum step of a blank, which is the same stack with a layer of HfO₂, less this stack's.", "check_against_measurements": "This method missed its check: for six elements, differences between mean shifts were 0.32 V off, where 0.25 was allowed and predicting no change gives 0.44. That supports a large change's direction, and not its size. The other quantities are unchecked. No measured shift was compared for Ca. No measured shift was compared for V.", "limits": "There is no silicon channel, gate metal or fixed charge, and the layer was put at the interface by hand. The potentials have no explicit long-range electrostatics. PET-MAD's energies favour large dipoles more than r²SCAN's do, so it probably exaggerates differences between layers. The slab's free faces can set its gap. The melt's height is fixed by an assumed volume for each oxide, which the added thickness mostly repeats.", "note": "This is one small glass. Its step scatters from glass to glass by 0.6 to 1.2 V, depending on the layer, so only the mean of many is a prediction. A state's shares are as the DFT code divides it among the atoms, and another division would give other shares.", "zero_of_the_shifts": "The blank only adds HfO₂ to HfO₂, which should shift nothing, yet its vacuum step lies 0.26 ± 0.05 V from that of the stack with no layer, for an unknown cause. So the zero of these shifts is unsure by about that much, and those from the blank were mostly more negative than the measured ones.", "threshold_shift_of_all_cells_V": {"mean": -0.454, "standard_error": 0.074, "cells": 126, "mean_from_the_stack_with_no_layer": -0.197}, "r2SCAN": {"vacuum_step_hafnia_less_silica_eV": -1.298, "slab_gap_eV": 2.26, "highest_filled_state_shares": {"O": 0.94, "Si": 0.01, "Hf": 0.03, "Ca": 0.01, "V": 0.01}, "lowest_empty_state_shares": {"O": 0.26, "Si": 0.01, "Hf": 0.02, "Ca": 0.0, "V": 0.71}, "threshold_shift_V": -0.272, "largest_force_left_eV_per_angstrom": 0.101, "dopants": {"Ca": {"effective_coordination_number": 4.57, "oxygen_bond_angstrom": 2.328, "share_of_its_oxygens_on_Si": 0.22, "share_of_its_oxygens_on_Hf": 0.61}, "V": {"effective_coordination_number": 3.93, "oxygen_bond_angstrom": 1.726, "share_of_its_oxygens_on_Si": 0.19, "share_of_its_oxygens_on_Hf": 0.38}}, "Si_O_Si_bridges": 44, "oxygens_on_one_Si": 8, "O_O_bonds": 0}, "structure_from_the_learned_potentials": {"cell_angstrom": [10.5, 10.5, 29.0], "elements": "O Si Si O O Si Si O O Si O O O O O O Si Si O O O O O Si O O O O O Si O O Si Si Si O O O O O Si O Si O O Si O Si O O O O O O Si Si Si O Si O Si O O O O O Si Si Si O O O O O O O Hf O O Hf Hf O Hf O Hf O O Hf O O O Hf O O Hf O Hf O O Hf O O O O Hf O O O Hf Hf O O O Hf O Hf O Hf O O O Hf O Hf O Hf O O O Hf O O Hf O O Hf O Hf O O O Hf O O Ca O O O O V O O Ca O O O O V V O V O O Ca O Ca", "tags": "0111011010010010000011001111000001011000110100110100011000110100110110001221211212112121121222211112112222122112222121112112211212111221221121221111111111111111111111", "positions_angstrom": [[3.617, 1.126, 7.227], [0.583, 1.94, 13.451], [8.501, 1.179, 11.826], [8.734, 1.268, 10.237], [2.63, 7.328, 5.4], [9.544, 6.068, 12.49], [2.973, 1.406, 11.325], [6.095, 4.151, 5.637], [6.344, 7.651, 17.814], [1.507, 3.139, 6.023], [9.418, 0.23, 5.854], [1.781, 8.382, 9.704], [2.141, 4.634, 5.784], [0.182, 6.115, 5.846], [6.069, 2.659, 9.931], [10.441, 2.784, 5.691], [6.279, 2.517, 5.828], [1.749, 6.162, 6.176], [7.219, 9.412, 6.706], [8.988, 1.961, 7.777], [2.633, 10.34, 11.135], [9.71, 1.967, 12.57], [2.459, 2.173, 5.126], [8.832, 9.543, 6.807], [8.656, 5.133, 13.499], [4.784, 7.626, 11.108], [9.181, 7.639, 12.808], [0.218, 9.398, 11.505], [9.32, 8.074, 6.411], [2.61, 7.685, 8.496], [4.846, 8.746, 6.167], [6.202, 2.205, 7.426], [6.778, 5.261, 6.628], [9.222, 8.827, 11.714], [9.443, 6.507, 6.782], [0.633, 0.525, 9.484], [7.057, 1.804, 12.228], [1.699, 2.822, 7.618], [9.465, 6.393, 8.414], [7.808, 2.2, 5.376], [10.117, 0.214, 15.699], [6.854, 6.418, 9.869], [3.26, 8.761, 5.944], [1.925, 1.941, 12.475], [5.09, 1.649, 5.111], [9.194, 1.832, 6.152], [2.854, 1.966, 9.824], [1.307, 9.781, 10.372], [9.324, 9.931, 8.305], [9.151, 5.721, 10.948], [3.969, 6.852, 8.81], [2.619, 8.9, 7.421], [6.53, 4.688, 8.128], [0.484, 0.594, 14.378], [5.824, 2.649, 11.524], [3.077, 2.262, 8.254], [6.088, 8.315, 7.073], [6.265, 6.781, 6.583], [8.495, 6.661, 9.785], [0.867, 3.148, 14.449], [3.602, 1.123, 5.596], [4.422, 1.865, 11.924], [8.343, 5.433, 6.283], [1.749, 6.509, 7.784], [8.378, 10.108, 12.29], [3.495, 8.757, 16.89], [5.746, 3.326, 8.505], [9.595, 0.884, 8.931], [5.392, 7.224, 9.691], [5.972, 8.356, 8.706], [3.092, 10.142, 5.093], [4.138, 3.494, 8.354], [9.423, 3.585, 18.415], [0.297, 7.89, 21.883], [0.346, 9.641, 23.838], [6.524, 6.162, 20.209], [1.712, 9.639, 22.363], [2.468, 0.879, 18.106], [8.533, 0.558, 15.692], [6.96, 2.632, 22.382], [0.158, 7.69, 19.817], [5.549, 0.887, 21.893], [6.04, 3.436, 16.435], [4.903, 10.056, 18.717], [9.552, 4.384, 23.474], [8.076, 3.353, 16.084], [8.404, 9.637, 23.903], [0.185, 4.414, 19.662], [3.686, 6.053, 16.711], [8.072, 4.382, 22.095], [1.135, 7.39, 17.961], [6.96, 6.134, 22.381], [3.147, 9.637, 23.897], [8.406, 6.137, 23.903], [1.711, 2.638, 22.36], [6.817, 9.656, 20.285], [2.794, 6.196, 18.413], [3.092, 7.816, 13.304], [1.227, 6.655, 15.233], [6.964, 9.634, 22.377], [1.085, 9.552, 20.092], [3.862, 7.496, 19.424], [5.59, 2.633, 23.854], [5.545, 4.382, 21.895], [1.71, 6.139, 22.363], [2.826, 7.89, 22.079], [9.328, 6.485, 16.401], [8.075, 7.884, 22.09], [9.55, 7.886, 23.473], [5.605, 4.234, 19.848], [6.291, 4.551, 18.06], [5.546, 7.878, 21.894], [8.405, 2.632, 23.907], [9.552, 0.886, 23.472], [5.591, 6.131, 23.854], [0.537, 0.785, 19.317], [0.295, 4.388, 21.882], [6.142, 0.993, 19.611], [9.105, 0.922, 19.21], [6.942, 2.731, 20.315], [0.348, 2.639, 23.839], [2.98, 2.919, 18.42], [5.342, 9.619, 12.638], [4.293, 4.387, 23.475], [5.59, 9.635, 23.844], [5.213, 7.159, 16.258], [1.483, 6.169, 20.229], [2.829, 0.887, 22.077], [5.372, 8.419, 14.78], [4.294, 7.886, 23.475], [3.727, 4.65, 19.35], [4.557, 2.303, 19.527], [8.656, 1.946, 17.462], [2.825, 4.391, 22.079], [0.346, 6.137, 23.84], [5.684, 8.028, 19.688], [0.3, 0.892, 21.881], [4.295, 0.886, 23.474], [0.068, 1.003, 17.087], [6.26, 5.541, 15.624], [8.077, 0.885, 22.087], [6.596, 4.967, 13.655], [3.148, 2.638, 23.89], [3.148, 6.14, 23.894], [3.31, 3.109, 14.502], [9.403, 8.34, 18.223], [9.483, 6.061, 19.76], [10.395, 9.107, 15.794], [8.696, 8.204, 10.311], [4.862, 8.073, 12.896], [3.97, 3.134, 16.742], [3.077, 5.215, 13.896], [6.337, 10.457, 14.537], [5.643, 3.278, 14.48], [1.33, 2.566, 20.024], [6.036, 6.734, 13.082], [1.518, 4.449, 18.124], [10.282, 7.764, 16.874], [3.803, 10.302, 17.362], [4.613, 0.516, 16.085], [2.014, 6.464, 13.783], [0.643, 5.896, 12.716], [6.667, 1.713, 17.729], [7.924, 6.001, 18.168], [5.839, 4.163, 11.994], [9.958, 4.544, 15.394]]}, "structure_after_r2SCAN": {"cell_angstrom": [10.5, 10.5, 29.0], "elements": "O Si Si O O Si Si O O Si O O O O O O Si Si O O O O O Si O O O O O Si O O Si Si Si O O O O O Si O Si O O Si O Si O O O O O O Si Si Si O Si O Si O O O O O Si Si Si O O O O O O O Hf O O Hf Hf O Hf O Hf O O Hf O O O Hf O O Hf O Hf O O Hf O O O O Hf O O O Hf Hf O O O Hf O Hf O Hf O O O Hf O Hf O Hf O O O Hf O O Hf O O Hf O Hf O O O Hf O O Ca O O O O V O O Ca O O O O V V O V O O Ca O Ca", "tags": "0111011010010010000011001111000001011000110100110100011000110100110110001221211212112121121222211112112222122112222121112112211212111221221121221111111111111111111111", "positions_angstrom": [[3.617, 1.126, 7.227], [0.638, 1.902, 13.412], [8.546, 1.158, 11.822], [8.786, 1.245, 10.239], [2.63, 7.328, 5.4], [9.644, 6.059, 12.449], [3.016, 1.383, 11.294], [6.095, 4.151, 5.637], [6.507, 7.549, 17.73], [1.507, 3.139, 6.023], [9.418, 0.23, 5.854], [1.766, 8.369, 9.695], [2.141, 4.634, 5.784], [0.182, 6.115, 5.846], [6.082, 2.626, 9.912], [10.441, 2.784, 5.691], [6.279, 2.517, 5.828], [1.749, 6.162, 6.176], [7.219, 9.412, 6.706], [8.988, 1.961, 7.777], [2.684, 10.318, 11.082], [9.74, 1.962, 12.57], [2.459, 2.173, 5.126], [8.832, 9.543, 6.807], [8.796, 5.106, 13.471], [4.807, 7.561, 11.106], [9.279, 7.626, 12.789], [0.238, 9.447, 11.473], [9.32, 8.074, 6.411], [2.61, 7.685, 8.496], [4.846, 8.746, 6.167], [6.202, 2.205, 7.426], [6.778, 5.261, 6.628], [9.269, 8.821, 11.705], [9.443, 6.507, 6.782], [0.673, 0.526, 9.43], [7.09, 1.764, 12.203], [1.699, 2.822, 7.618], [9.465, 6.393, 8.414], [7.808, 2.2, 5.376], [10.214, 0.13, 15.594], [6.876, 6.417, 9.843], [3.26, 8.761, 5.944], [1.96, 1.912, 12.422], [5.09, 1.649, 5.111], [9.194, 1.832, 6.152], [2.864, 1.972, 9.816], [1.332, 9.791, 10.336], [9.324, 9.931, 8.305], [9.182, 5.716, 10.928], [3.969, 6.852, 8.81], [2.619, 8.9, 7.421], [6.53, 4.688, 8.128], [0.57, 0.521, 14.275], [5.866, 2.625, 11.506], [3.077, 2.262, 8.254], [6.088, 8.315, 7.073], [6.265, 6.781, 6.583], [8.51, 6.66, 9.782], [0.954, 3.076, 14.434], [3.602, 1.123, 5.596], [4.458, 1.846, 11.911], [8.343, 5.433, 6.283], [1.749, 6.509, 7.784], [8.419, 10.091, 12.308], [3.622, 8.71, 16.743], [5.746, 3.326, 8.505], [9.62, 0.883, 8.915], [5.404, 7.205, 9.678], [5.972, 8.356, 8.706], [3.092, 10.142, 5.093], [4.138, 3.494, 8.354], [9.531, 3.558, 18.3], [0.421, 7.814, 21.772], [0.47, 9.565, 23.727], [6.65, 6.074, 20.105], [1.836, 9.564, 22.252], [2.592, 0.81, 17.985], [8.635, 0.492, 15.59], [7.085, 2.557, 22.271], [0.299, 7.626, 19.708], [5.673, 0.812, 21.782], [6.156, 3.337, 16.343], [5.044, 10.001, 18.552], [9.676, 4.308, 23.363], [8.201, 3.298, 15.995], [8.528, 9.561, 23.793], [0.311, 4.35, 19.553], [3.8, 6.002, 16.586], [8.196, 4.307, 21.984], [1.254, 7.301, 17.836], [7.085, 6.058, 22.27], [3.271, 9.562, 23.787], [8.53, 6.061, 23.792], [1.836, 2.563, 22.25], [6.924, 9.579, 20.173], [2.923, 6.125, 18.29], [3.23, 7.723, 13.362], [1.284, 6.495, 15.167], [7.088, 9.559, 22.266], [1.222, 9.484, 19.994], [3.994, 7.444, 19.276], [5.715, 2.557, 23.743], [5.669, 4.307, 21.784], [1.834, 6.064, 22.252], [2.951, 7.814, 21.968], [9.393, 6.458, 16.336], [8.199, 7.809, 21.979], [9.675, 7.81, 23.362], [5.704, 4.153, 19.746], [6.379, 4.465, 17.96], [5.67, 7.803, 21.784], [8.529, 2.557, 23.796], [9.677, 0.81, 23.361], [5.715, 6.056, 23.743], [0.671, 0.711, 19.222], [0.419, 4.312, 21.771], [6.258, 0.919, 19.505], [9.248, 0.895, 19.122], [7.056, 2.657, 20.202], [0.472, 2.563, 23.728], [3.092, 2.853, 18.317], [5.412, 9.567, 12.588], [4.418, 4.311, 23.365], [5.714, 9.56, 23.734], [5.349, 7.104, 16.192], [1.62, 6.101, 20.114], [2.953, 0.811, 21.966], [5.575, 8.37, 14.726], [4.418, 7.81, 23.365], [3.835, 4.579, 19.237], [4.668, 2.229, 19.422], [8.787, 1.884, 17.361], [2.949, 4.316, 21.969], [0.471, 6.061, 23.729], [5.82, 7.933, 19.578], [0.424, 0.817, 21.771], [4.419, 0.81, 23.363], [0.18, 0.904, 16.978], [6.36, 5.472, 15.54], [8.202, 0.81, 21.976], [6.732, 4.926, 13.599], [3.272, 2.562, 23.779], [3.272, 6.064, 23.784], [3.429, 2.973, 14.425], [9.567, 8.358, 18.134], [9.623, 6.008, 19.654], [10.488, 9.021, 15.656], [8.711, 8.201, 10.317], [4.973, 8.017, 12.884], [4.08, 3.066, 16.647], [3.116, 5.069, 13.781], [6.49, 10.416, 14.441], [5.761, 3.209, 14.396], [1.456, 2.501, 19.914], [6.179, 6.69, 13.013], [1.629, 4.38, 18.001], [10.387, 7.715, 16.782], [3.928, 10.253, 17.221], [4.723, 0.488, 15.939], [2.113, 6.363, 13.729], [0.754, 5.91, 12.599], [6.802, 1.633, 17.62], [8.046, 5.854, 18.086], [5.915, 4.144, 11.954], [10.108, 4.519, 15.38]]}, "run_times": ["melt and quench of 2 cells with the learned potential PET-MAD, 64 runs (166 atoms): 2,355 to 5,177 s each on 4 vCPUs (AMD EPYC, Intel Xeon).", "r²SCAN relaxation, 128 runs (166 atoms): 123 to 894 s each on 16 vCPUs (AMD EPYC, Intel Xeon).", "HSE06 single point, 4 runs (166 atoms): 862 to 1,132 s each on 16 vCPUs (Intel Xeon)."]}